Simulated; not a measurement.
{"formula": "AgAlP2Se6", "space_group": "C2", "property": "Raman spectrum", "method": {"name": "harmonic modes at Γ, from force constants by displacements in r²SCAN+rVV10, and Born charges and Raman tensors by perturbation theory in r²SCAN, with Placzek's formula for a powder's areas at 532 nm and 300 K, off resonance", "program": "The DFT code, with our own scripts for the modes, their symmetries and their areas", "known_error": "In our tests on 40 insulators, half of 110 measured Raman lines were met within 1.4%, and nine in ten within 7%; the line of largest area was the one that is measured strongest in 8 of 10 crystals (whose spectra we took from memory), and no efficiency was set against a measured one."}, "notes": ["Strongest means of largest area. Widths aren't calculated, and a narrow line may stand taller.", "Only a few kinds of bond are examined in naming a mode's motion, so it may also stretch others.", "Polar modes are given at their transverse frequencies, with only the Raman area that is scattered within about 15 cm⁻¹ of those. Their longitudinal and oblique waves scatter at other frequencies, and are left out of the lines, the total and the shares.", "Stability away from Γ wasn't calculated.", "The remaining notes are on the crystal's structure and ground state.", "r²SCAN+rVV10 puts Cu's and Ag's filled d levels too high, so such a compound's gap is typically 0.6 to 1.1 eV too narrow, and can close."], "caution": "Some of these results are doubtful; see the notes after them.", "structure": {"cell": {"a": 6.341, "b": 10.994, "c": 7.059, "beta": 106.72}, "sites": [["Ag", "2a", 0, 0, 0], ["Al", "2a", 0, 0.6662, 0], ["P", "4c", 0.0528, 0.3334, 0.1644], ["Se", "4c", 0.2189, 0.5093, 0.2535], ["Se", "4c", 0.225, 0.6756, 0.7502], ["Se", "4c", 0.2465, 0.8146, 0.2508]], "relaxed_in": "r²SCAN+rVV10", "starting_structure": "a calculated one from the Materials Project"}, "values": {"lines_allowed_by_symmetry": 27, "strongest_line_cm-1": 210, "strongest_line_percent_of_area": 59, "strongest_line_efficiency_1e-9_per_cm_per_sr": 15000, "total_efficiency_1e-9_per_cm_per_sr": 25000, "lines": [{"frequency_cm-1": 41, "symmetry": "B", "area_percent_of_strongest": null, "kinetic_energy_and_motion": "Ag 66%, Se 29%"}, {"frequency_cm-1": 54, "symmetry": "B", "area_percent_of_strongest": "<1", "kinetic_energy_and_motion": "Ag 65%, Se 30%"}, {"frequency_cm-1": 57, "symmetry": "A", "area_percent_of_strongest": "<1", "kinetic_energy_and_motion": "Ag 65%, Se 31%"}, {"frequency_cm-1": 74, "symmetry": "B", "area_percent_of_strongest": 1, "kinetic_energy_and_motion": "Se 85%; turns P₂Se₆ groups"}, {"frequency_cm-1": 74, "symmetry": "A", "area_percent_of_strongest": 1, "kinetic_energy_and_motion": "Se 85%; turns P₂Se₆ groups"}, {"frequency_cm-1": 101, "symmetry": "B", "area_percent_of_strongest": "<1", "kinetic_energy_and_motion": "Se 75%, Ag 17%; turns P₂Se₆ groups"}, {"frequency_cm-1": 112, "symmetry": "B", "area_percent_of_strongest": 5, "kinetic_energy_and_motion": "Se 92%; bends P₂Se₆ groups"}, {"frequency_cm-1": 115, "symmetry": "A", "area_percent_of_strongest": 3, "kinetic_energy_and_motion": "Se 93%; bends P₂Se₆ groups"}, {"frequency_cm-1": 121, "symmetry": "A", "area_percent_of_strongest": 3, "kinetic_energy_and_motion": "Se 98%; bends P₂Se₆ groups"}, {"frequency_cm-1": 133, "symmetry": "B", "area_percent_of_strongest": 1, "kinetic_energy_and_motion": "Se 95%; bends P₂Se₆ groups"}, {"frequency_cm-1": 134, "symmetry": "A", "area_percent_of_strongest": 1, "kinetic_energy_and_motion": "Se 94%; bends P₂Se₆ groups"}, {"frequency_cm-1": 142, "symmetry": "B", "area_percent_of_strongest": "<1", "kinetic_energy_and_motion": "Se 64%, P 27%; bends P₂Se₆ groups"}, {"frequency_cm-1": 152, "symmetry": "A", "area_percent_of_strongest": "<1", "kinetic_energy_and_motion": "Se 88%; bends P₂Se₆ groups"}, {"frequency_cm-1": 152, "symmetry": "B", "area_percent_of_strongest": "<1", "kinetic_energy_and_motion": "Se 87%; bends P₂Se₆ groups"}, {"frequency_cm-1": 163, "symmetry": "A", "area_percent_of_strongest": 11, "kinetic_energy_and_motion": "Se 99%; bends P₂Se₆ groups"}, {"frequency_cm-1": 165, "symmetry": "B", "area_percent_of_strongest": 18, "kinetic_energy_and_motion": "Se 92%; bends P₂Se₆ groups"}, {"frequency_cm-1": 167, "symmetry": "A", "area_percent_of_strongest": 17, "kinetic_energy_and_motion": "Se 92%; bends P₂Se₆ groups"}, {"frequency_cm-1": 210, "symmetry": "A", "area_percent_of_strongest": 100, "kinetic_energy_and_motion": "Se 98%"}, {"frequency_cm-1": 239, "symmetry": "A", "area_percent_of_strongest": "<1", "kinetic_energy_and_motion": "Al 82%, Se 16%; stretches Al–Se"}, {"frequency_cm-1": 242, "symmetry": "B", "area_percent_of_strongest": "<1", "kinetic_energy_and_motion": "Al 82%, Se 16%; stretches Al–Se"}, {"frequency_cm-1": 269, "symmetry": "B", "area_percent_of_strongest": "<1", "kinetic_energy_and_motion": "Se 43%, P 29%, Al 28%; stretches P–Se symmetrically"}, {"frequency_cm-1": 356, "symmetry": "B", "area_percent_of_strongest": "<1", "kinetic_energy_and_motion": "Al 54%, P 27%, Se 19%; stretches Al–Se"}, {"frequency_cm-1": 424, "symmetry": "B", "area_percent_of_strongest": "<1", "kinetic_energy_and_motion": "P 81%, Se 18%; stretches P–Se antisymmetrically"}, {"frequency_cm-1": 425, "symmetry": "A", "area_percent_of_strongest": "<1", "kinetic_energy_and_motion": "P 81%, Se 18%; stretches P–Se antisymmetrically"}, {"frequency_cm-1": 439, "symmetry": "B", "area_percent_of_strongest": "<1", "kinetic_energy_and_motion": "P 84%; stretches P–Se antisymmetrically"}, {"frequency_cm-1": 440, "symmetry": "A", "area_percent_of_strongest": "<1", "kinetic_energy_and_motion": "P 84%; stretches P–Se antisymmetrically"}, {"frequency_cm-1": 481, "symmetry": "A", "area_percent_of_strongest": 4, "kinetic_energy_and_motion": "P 97%"}], "optical_modes_by_where_symmetry_allows_them": {"Raman and infrared": "13A + 14B"}, "mean_electronic_permittivity": 7.71}, "ground_state": {"method": "r²SCAN+rVV10", "program": "dft", "energy_above_hull_meV_per_atom": 0, "magnetic_order": "none"}, "notes_on_the_results": {"notes": ["Its lines under 50 cm⁻¹ aren't counted among the strongest, in the shares or in the efficiencies. They lie close to the laser's own line, and their areas go nearly as the inverse square of an unsure frequency. As calculated, and in percent of the strongest line above 50 cm⁻¹, the area is under 1 at 41 cm⁻¹.", "In the vibration at 210 cm⁻¹, with the largest move of an atom taken as 0.1 Å, the first-order changes of length include +0.09 Å for P–Se (2.21 Å long), +0.09 Å for P–P (2.22 Å long), −0.04 to −0.02 Å for Al–Se (2.57 to 2.58 Å long) and −0.02 Å for Ag–Se (2.85 to 2.87 Å long).", "For the three strongest lines above 50 cm⁻¹, the sites with at least 15% of the kinetic energy are: Se1 (33%), Se2 (32%) and Se3 (32%) in the A line at 210 cm⁻¹; Se1 (37%), Se2 (28%) and Se3 (27%) in the B line at 165 cm⁻¹; Se2 (38%), Se3 (34%) and Se1 (21%) in the A line at 167 cm⁻¹. An element's sites are numbered in the structure's order.", "With a least direct gap of only 1.74 eV in r²SCAN+rVV10, the Raman strengths are rough, and in our test a gap of 1.2 eV gave ZnO the wrong strongest line. They grow fast as a gap narrows, so any error in the gap shows in them, and a laser of 2.33 eV that is near the real gap, or above it, gives other strengths, by resonance."]}, "run_times": {"this_property": ["r²SCAN+rVV10 finite-difference Γ-point phonons with their ground state (10 atoms, 80 k-points): 2.0 min on 16 vCPUs (AMD EPYC).", "r²SCAN DFPT permittivity and Born charges with their ground state (10 atoms, 80 k-points, further k-points of its own for the field's response): 43 s on 16 vCPUs (AMD EPYC).", "r²SCAN DFPT Raman tensors and χ⁽²⁾ with their ground state (10 atoms, 4×4×4 k-mesh, 6×6×6 k-mesh for the density and further k-points of its own for the field's response): 7.8 min on 16 vCPUs (AMD EPYC).", "Together these used 2.8 vCPU-hours."]}}